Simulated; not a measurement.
{"formula": "SnS2", "space_group": "P-3m1", "property": "the gap in a hybrid made for molecules, with unscreened exchange at long range", "method": {"name": "a long-range corrected hybrid, starting from the crystal as relaxed in r²SCAN+rVV10", "program": "dft", "settings": {"hybrid": "CAM-B3LYP"}, "run_in": "CAM-B3LYP", "as_run": ["The DFT code calculated the crystal as relaxed in r²SCAN+rVV10, with no atom moved, in CAM-B3LYP, which has 19% exact exchange at short range and 65% at long range, with parameters fitted to molecules."], "in_general": "CAM-B3LYP (Yanai et al., 2004) and LC-ωPBE (Vydrov and Scuseria, 2006) lack a crystal's screening. Spin–orbit coupling and zero-point motion are left out. Allowing for those, in our tests CAM-B3LYP's gaps were 1 to 3 eV too wide in semiconductors and main-group oxides, and LC-ωPBE's 4 to 5, reaching 5 and 7 with partly filled d shells. CAM-B3LYP was within about 1 eV in alkali halides and alkaline-earth fluorides. The DFT code gives the levels and the moments. Our own scripts find the band edges, taking levels between the k-mesh's points from a like hybrid of shorter range."}, "notes": ["The DFT code calculated the crystal as relaxed in r²SCAN+rVV10, with no atom moved, in CAM-B3LYP, which has 19% exact exchange at short range and 65% at long range, with parameters fitted to molecules."], "structure": {"cell": {"a": 3.661, "c": 5.965}, "sites": [["Sn", "1a", 0, 0, 0], ["S", "2d", "1/3", "2/3", 0.2455]], "relaxed_in": "r²SCAN+rVV10", "starting_structure": "a measured one from the Crystallography Open Database"}, "values": {"band_gap_by_CAM-B3LYP_in_eV": 4.92}, "notes_on_the_results": {"notes": ["Band gap (CAM-B3LYP): 4.92 eV, indirect, from a point near k = (0.14, 0, 0.25) to a point near k = (0, 0.47, 0.31). The least direct gap is 5.35 eV, at a point near k = (0, 0.46, 0.24). r²SCAN+rVV10's own gap is 1.73 eV, from a point near k = (0.09, 0.09, 0) to a point near k = (0, 0.47, 0.31), and its least direct gap is 2.20 eV. Here k is in the reciprocal axes of the conventional cell."]}, "run_times": {"this_calculation": ["CAM-B3LYP single point (3 atoms, 196 k-points): 17 s on 16 vCPUs (Intel Xeon).", "The DFT code, double-range-separated hybrid single point with band energies, 2 runs (3 atoms, 196 k-points): 10 s (bands at 1 k-point) and 16 s (bands at 6 k-points) on 16 vCPUs.", "Together these used 11 vCPU-minutes."]}}